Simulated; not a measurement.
{"formula": "PbSnH2Cl8", "space_group": "C2/m", "property": "Mössbauer parameters", "of": {"nucleus": "119Sn"}, "method": {"name": "r²SCAN+rVV10", "program": "dft", "known_error": "In our tests its isomer shifts missed 27 measured ones by 0.12 mm/s on average, and its splittings were typically a quarter off, and too large for tin(II)."}, "notes": ["The parameters are for atoms at rest. Velocities are for the γ ray of 23.87 keV. The splitting has the sign of eQVzz, for the excited level's tabulated quadrupole moment Q of −132 mb (Stone, IAEA, INDC(NDS)-0833, 2021).", "The isomer shift is against CaSnO₃ or SnO₂, from the density at the nucleus by a straight line that is fitted to the measured shifts of 27 sites. How well it ranks similar crystals hasn't been tested.", "Spin–orbit coupling is left out, which can move the gradients at and beside Pb and Sn. In our tests it moved some heavy elements' by next to nothing, and Bi's in Bi₂Se₃ by over half.", "The remaining notes are on the crystal's structure and ground state.", "Without spin–orbit coupling, the gap in r²SCAN+rVV10 of a halide of Tl or Pb is typically about 10% too narrow."], "values": {"sites": {"Sn": {"isomer_shift_mm_per_s": 0.7, "quadrupole_splitting_mm_per_s": 0.68, "Vzz_1e21_V_per_m2": -8.21, "asymmetry": 0.04, "Vzz_axis": "towards a neighbouring Cl"}}}, "structure": {"cell": {"a": 10.275, "b": 7.369, "c": 7.973, "beta": 95.19}, "sites": [["Pb", "2a", 0, 0, 0], ["Sn", "2c", 0, 0, 0.5], ["H", "4i", 0.268, 0, 0.7879], ["Cl", "4i", 0.235, 0, 0.5299], ["Cl", "4i", 0.2885, 0, 0.9561], ["Cl", "8j", 0.0008, 0.2405, 0.7174]], "relaxed_in": "r²SCAN+rVV10", "starting_structure": "a calculated one from the Alexandria database"}, "ground_state": {"method": "r²SCAN+rVV10", "program": "dft", "energy_above_hull_meV_per_atom": 18, "magnetic_order": "none"}, "notes_on_the_results": {"notes": ["By Löwdin's projections, Sn's valence shell holds 1.06 s and 1.76 p electrons, of which the p orbital along the axis of Vzz holds 0.60 electrons, and the two across it 0.58 each on average. These counts move charge from anions to cations, so they compare only between sites with like neighbours, and to about 0.03 electron. In our tests an imbalance of under 0.2 electron followed the gradient poorly. In a few test crystals an s electron was worth about +3.6 mm/s of shift, and a p electron −0.4.", "The remaining notes are on the crystal's structure and ground state.", "The crystal's relaxation began in space group P-1 with 12 atoms in the primitive cell, and ended within 0.03 Å of the higher symmetry of space group C2/m."]}, "run_times": {"this_property": ["r²SCAN+rVV10 single point with electric field gradients (12 atoms, 144 k-points): 16 s on 16 vCPUs (Intel Xeon).", "r²SCAN+rVV10 single point (12 atoms, 144 k-points): 22 s on 16 vCPUs (Intel Xeon).", "Together these used 10 vCPU-minutes."]}}